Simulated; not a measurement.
{"formula": "Zr3Cu2Zn3", "space_group": "P-62m", "property": "optical response and colour of a metal", "method": {"name": "r²SCAN", "program": "dft", "known_error": "In our tests on 21 metals, its reflectance near 633 nm missed the measured one by 4 percentage points in the median, but by 19 to 28 in copper, TiN and AuAl₂, and in an earlier test by 38 in VN."}, "notes": ["The spectrum is that of independent particles, without local fields or spin–orbit coupling. The free electrons' damping isn't calculated, but taken as 0.1 eV. The transitions between bands are smeared by 0.1 eV, and their lifetimes, which would smooth peaks and dips, are left out.", "A reflectance is a flat surface's at normal incidence, and the colour is that of its mirror reflection in daylight. They and ε are means over polarisations. The film is free-standing and has that mean ε, and the sunlight is AM1.5G. The sphere is far smaller than the wavelength, and a value for a range is a mean over photon energy.", "r²SCAN puts the filled d bands of Cu too high, so any transitions from them begin too low, in a true metal by some tenths of an eV.", "The lowest plasmon is taken as the first energy at which ε₁ rises through zero with an ε₂ under 2, or under 5 if that zero is sharp. The strongest peak of energy loss can lie far higher. Over 8 eV ε₁ often grazes zero, so the plasmon can be many eV wide, and another zero could have counted. Its energy hasn't been tested against measurement."], "values": {"unscreened_plasma_energy_of_free_electrons_eV": 3.1, "least_unscreened_plasma_energy_over_polarisations_eV": 2.0, "polarisation_of_plasmon_and_onset": "along c", "lowest_plasmon_eV": 14.74, "interband_onset_eV": null, "reflectance_percent": {"450 nm": 55, "550 nm": 57, "633 nm": 57, "650 nm": 59}, "permittivity_at_633_nm": {"ε1": -4.0, "ε2": 20}, "interband_ε2": {"0.5 eV": 52, "0.75 eV": 27, "1 eV": 24, "1.25 eV": 35, "1.5 eV": 39, "2 eV": 19, "3 eV": 9.6, "5 eV": 7.7}, "plasmonic_quality_−ε1/ε2_at_633_nm": 0.2, "colour_CIELAB": {"L*": 80, "a*": -2, "b*": 2, "C*": 2}, "sunlight_absorbed_by_an_opaque_piece_percent": 41, "daylight_through_a_10_nm_film_percent": 23, "width_of_hyperbolic_range_eV": 0.0, "absorption_of_a_small_sphere_in_water_um2_per_um3": {"400 to 700 nm": 18, "700 to 1350 nm": 4.4}, "mean_interband_ε2_from_800_to_2500_nm": 33}, "structure": {"cell": {"a": 6.636, "c": 3.606}, "sites": [["Zr", "3f", 0.3964, 0, 0], ["Cu", "2d", "1/3", "2/3", 0.5], ["Zn", "3g", 0.7641, 0, 0.5]], "relaxed_in": "r²SCAN", "starting_structure": "a calculated one from the Alexandria database"}, "ground_state": {"method": "r²SCAN", "program": "dft", "energy_above_hull_meV_per_atom": 102, "magnetic_order": "none"}, "notes_on_the_results": {"notes": ["The free electrons' plasma energy is 3.10 eV (2.0 across c and 4.6 along c). The plasmon is given for light polarised along c, where the crystal conducts best. That polarisation's ε₁ first rises through zero at 1.06 eV, but with an ε₂ of 23 that is too damped to count as a plasmon. The lowest zero that is sharp, or has little loss, is the plasmon at 14.74 eV.", "Up to 8 eV, the mean ε₂ of the transitions between bands has a local peak of 39 at 1.4 eV. For light polarised along c, the ε₂ of the transitions between bands is already over 1 at 0.3 eV, the lowest energy that is looked at, so no onset is given. A clear window, in which it stays under 1 just above the plasmon, is looked for only where the plasmon lies under 5 eV.", "At 633 nm, depending on the polarisation, it reflects 60% across c and 53% along c, a contrast of 7 points.", "Between 0.5 and 5 eV, a small sphere of it in water absorbs with its most prominent peak at 4.80 eV, where its cross-section for each volume is 61 μm² per μm³ and ε is −0.54 + 6.2i. The sphere's plasmon needs ε₁ near −3.5 and a small ε₂.", "From 3.22 eV to 4.63 eV, ε₁ is negative for one polarisation and positive for another, and that is the widest of several such stretches. But to count as hyperbolic it has to be larger in size than ε₂ in both, and no such range is 0.05 eV wide. Within that stretch it comes nearest at 3.40 eV, where ε is −1.6 + 9.7i across c and 1.3 + 7.4i along c."]}, "run_times": {"this_property": ["r²SCAN single point with independent-particle optics (8 atoms, 588 k-points, 114 bands, k·p interpolation between the k-points): 1.8 min on 4 vCPUs (Intel Xeon)."]}}